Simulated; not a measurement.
{"formula": "NbI2Br2", "space_group": "Immm", "property": "effective masses", "method": {"name": "r²SCAN+rVV10 without spin–orbit coupling or phonons, as the bare bands' conductivity masses, averaged over each edge's carriers at 300 K", "program": "The DFT code and BoltzTraP2 26.3.1", "known_error": "We have no test on bands as narrow as its holes', whose masses depend strongly on the functional, and whose real carriers often hop as small polarons, while in our tests the electrons' masses of 12 semiconductors were 8% off HSE06's."}, "notes": ["A carrier's mass is the harmonic mean over directions.", "The distance to the next band is the least at one k-point, among the states within 0.1 eV of the edge.", "Spin–orbit coupling on its heavy atoms can change the masses markedly.", "Coordinates of k are in the reciprocal axes of the conventional cell."], "caution": "The crystal's structure or ground state is in some doubt; see the notes after the results.", "structure": {"cell": {"a": 7.612, "b": 8.548, "c": 10.008}, "sites": [["Nb", "4e", 0.2105, 0, 0], ["I", "4i", 0, 0, 0.2241], ["I", "4j", 0.5, 0, 0.1922], ["Br", "8n", 0.2377, 0.2887, 0]], "relaxed_in": "r²SCAN+rVV10", "starting_structure": "a calculated one from the Open Quantum Materials Database"}, "values": {"electron_mass_mₑ": 2.0, "electron_masses_by_direction_mₑ": {"along c": 1.3, "along a": 2.4, "along b": 3.1}, "electron_density_of_states_mass_mₑ": 2.5, "effective_density_of_conduction_states_at_300_K_per_cm3": 1e+20, "conduction_bottom_at": "Γ", "distance_to_the_next_conduction_band_eV": 0.25, "hole_mass_mₑ": 7.4, "hole_masses_by_direction_mₑ": {"along a": 3.5, "along c": 12, "along b": 29}, "hole_density_of_states_mass_mₑ": 16, "effective_density_of_valence_states_at_300_K_per_cm3": 1.5e+21, "valence_top_at": "near k = (0.12, 0.21, 0.5)", "distance_to_the_next_valence_band_eV": 0.21}, "ground_state": {"method": "r²SCAN+rVV10", "program": "dft", "energy_above_hull_meV_per_atom": 0, "magnetic_order": "none"}, "notes_on_the_results": {"notes": ["The remaining notes are on the crystal's structure and ground state.", "At its size, the gap in r²SCAN+rVV10 is typically 20 to 40% too narrow, by our tests, and can be under half the real one."]}, "run_times": {"this_property": ["r²SCAN+rVV10 single point with band energies, 2 runs (10 atoms, 3×3×3 k-mesh): 10 s (bands at 2 k-points) and 19 s (bands at 38 k-points) on 4 vCPUs (Intel Xeon).", "r²SCAN+rVV10 single point with band energies, 4 runs (10 atoms, 3×3×3 k-mesh): from 9 s (bands at 140 k-points) to 36 s (bands at 320 k-points) on 16 vCPUs (Intel Xeon), summing to 81 s.", "BoltzTraP2, band interpolation and Boltzmann transport (10 atoms, 8 bands, 377 irreducible k-points): 7 s on 4 vCPUs (AMD EPYC).", "Together these used 24 vCPU-minutes."]}}